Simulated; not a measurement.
{"formula": "CsRuOsO6", "space_group": "Imma", "property": "magnetic ground state among collinear orders", "method": {"name": "r²SCAN", "program": "dft", "known_error": "On oxides and halides that come out as metals without a U in our tests, it told rightly whether a magnet has a net moment or is an antiferromagnet in 25 of 44, and gave moments to 32 of 38 that have no magnetic order. Its competing phases and elements may have used any of our builds. Put on one zero, their energies agreed within 0.13 meV per atom in nine of ten, but about one magnetic run in fifty ended in another state."}, "notes": ["The moments are spins alone, and a site's is that within a sphere whose radius is about 0.4 of its atom's shortest bond. That holds only a third to three quarters of a 4d or 5d ion's spin.", "A label such as O3 counts that element's sites, in the structure's order.", "The values with spin–orbit coupling rest on a further run, with no atom moved and the spins started along c. All the others leave it out.", "Without a U, r²SCAN can turn an insulating oxide or halide with moments into a metal.", "The magnetic orders were compared without spin–orbit coupling, which is strong on Ru and Os, and can change which is lowest.", "r²SCAN can give a metal moments that are too large, or that the real one lacks, and can choose the wrong order."], "caution": "Some of these results are doubtful; see the notes after them.", "structure": {"cell": {"a": 7.132, "b": 7.218, "c": 10.149}, "sites": [["Cs", "4e", 0, 0.25, 0.6246], ["Ru", "4c", 0.25, 0.25, 0.25], ["Os", "4a", 0, 0, 0], ["O", "4e", 0, 0.25, 0.3131], ["O", "4e", 0, 0.25, 0.937], ["O", "16j", 0.1871, 0.0561, 0.123]], "relaxed_in": "r²SCAN", "starting_structure": "a calculated one from the Alexandria database"}, "values": {"magnetic_order": "antiferromagnetic", "kind_of_order_is_decided_in_this_method": true, "net_moment_μB_per_formula_unit": 0.0, "site_moments_μB": {"Ru": [1.13, -1.13], "Os": [0.48, -0.48], "O3": [0.07, -0.07]}, "with_spin_orbit": {"sizes_of_spin_moments_μB": {"Ru": 1.13, "Os": 0.43}}, "without_it_on_the_same_k_points": {"sizes_of_spin_moments_μB": {"Ru": 1.14, "Os": 0.48}}, "list_of_orders": [{"order": "spins opposed in all of the Ru–Ru pairs at 3.59 Å and all at 6.21 Å (no moment on Os)", "energy_meV_per_magnetic_atom": 0.0}, {"order": "Os opposed to Ru (spins opposed in all of the Os–Ru pairs at 3.59 Å, none of the Ru–Ru pairs at 3.59 Å, none of the Os–Os pairs at 3.60 Å and none of the Ru–Ru pairs at 6.21 Å)", "energy_meV_per_magnetic_atom": 0}, {"order": "spins opposed in 3/4 of the Os–Ru pairs at 3.59 Å, half of the Ru–Ru pairs at 3.59 Å, half of the Os–Os pairs at 3.60 Å and half of the Ru–Ru pairs at 6.21 Å", "energy_meV_per_magnetic_atom": 9.0}, {"order": "the ground state's order (spins opposed in half of the Os–Ru pairs at 3.59 Å, all of the Ru–Ru pairs at 3.59 Å, all of the Os–Os pairs at 3.60 Å and none of the Ru–Ru pairs at 6.21 Å)", "energy_meV_per_magnetic_atom": 13.7}]}, "ground_state": {"method": "r²SCAN", "program": "dft", "energy_above_hull_meV_per_atom": 1}, "notes_on_the_results": {"notes": ["By their coarse meshes of k-points, the list's energies can be several meV off.", "Spins are opposed in all of the Ru–Ru pairs at 3.57 Å. The spins form alternating (100) layers, 3.6 Å apart. The pairs that O bridges at over 140° are Ru–O–Ru at 3.57 Å (140°), all opposed; and Os–O–Os at 3.61 Å (141°), all opposed.", "This is the lowest state found from 11 collinear starts. The list's distances and energies, per Ru, are from rougher runs with fewer k-points, on the structure relaxed from parallel spins. With the two compared states relaxed and with the full k-points, this state lies 79 meV per Ru below the state that parallel spins led to. The order that is lowest in the list has no final run to set against this one, so the pattern of the opposed spins is in doubt. Some spins of a parallel start turned over by themselves, so there is no relaxed parallel state to compare with. The list leaves out further states, from +16.2 up.", "In its magnetic order, a distortion shifts atoms by up to 0.07 Å, which is averaged out in the structure that is given. Before that averaging, Ru has 6 O (2 at 1.89, 2 at 1.92 and 2 at 1.99 Å)."]}}